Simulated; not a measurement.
{"material": "amorphous SiO₂/largely crystalline HfO₂ with an oxide layer of 50% Gd and 50% Zr", "family": "dipole layers between amorphous silica and largely crystalline hafnia", "design": {"dopant": "Gd", "codopant": "Zr", "share": 50}, "added_cations_1e14_per_cm2": {"Gd": 3.63, "Zr": 3.63}, "method": "Learned potentials made this structure. NEP89 quenched the two films, and PET-MAD relaxed them, and then, with every mass set to 25 u, melted the middle of the stack at 5000 K, held it at 3200 K for 4.5 ps, cooled it to 1400 K in 9 ps and then to 100 K, and relaxed it. r²SCAN in VASP at 420 eV (PAW, Γ point, dipole correction) then relaxed it for up to 12 steps, towards 0.12 eV/Å. Atoms tagged 0 stayed where the potentials put them, and those tagged 2 moved as one body. A threshold shift is the vacuum step of a blank, which is the same stack with a layer of HfO₂, less this stack's. The learned potential is poor for open 4f shells, so it melted Y in place of Gd, and only the DFT relaxation tells the two apart. There Gd is trivalent, with its 4f electrons held in the core, so their levels are left out of the gap. Our DFT code has no PAW file of Eu, Gd or Yb with 4f in the core, so VASP calculated these cells. The undoped ones are our DFT code's.", "check_against_measurements": "This method missed its check: for six elements, differences between mean shifts were 0.32 V off, where 0.25 was allowed and predicting no change gives 0.44. That supports a large change's direction, and not its size. The other quantities are unchecked. Measured with Gd alone, in other stacks: about −0.35 V from a cap of unknown dose, though +0.11 V without the gate's silicon overlayer (Caraveo-Frescas et al., Applied Physics Letters, 2012). No measured shift was compared for Zr.", "limits": "There is no silicon channel, gate metal or fixed charge, and the layer was put at the interface by hand. The potentials have no explicit long-range electrostatics. PET-MAD's energies favour large dipoles more than r²SCAN's do, so it probably exaggerates differences between layers. The slab's free faces can set its gap. The melt's height is fixed by an assumed volume for each oxide, which the added thickness mostly repeats.", "note": "This is one small glass. Its step scatters from glass to glass by 0.6 to 1.2 V, depending on the layer, so only the mean of many is a prediction. A state's shares are of its weight inside VASP's PAW spheres, and another division would give other shares.", "zero_of_the_shifts": "The blank only adds HfO₂ to HfO₂, which should shift nothing, yet its vacuum step lies 0.26 ± 0.05 V from that of the stack with no layer, for an unknown cause. So the zero of these shifts is unsure by about that much, and those from the blank were mostly more negative than the measured ones. This layer's mean shift is negative from the blank and positive from the stack with no layer, so the calculation doesn't show which way it moves a threshold.", "threshold_shift_of_all_cells_V": {"mean": -0.202, "standard_error": 0.063, "cells": 128, "mean_from_the_stack_with_no_layer": 0.063}, "r2SCAN": {"vacuum_step_hafnia_less_silica_eV": -1.53, "slab_gap_eV": 3.955, "highest_filled_state_shares": {"O": 0.94, "Si": 0.0, "Hf": 0.06, "Gd": 0.0, "Zr": 0.0}, "lowest_empty_state_shares": {"O": 0.16, "Si": 0.0, "Hf": 0.84, "Gd": 0.0, "Zr": 0.0}, "threshold_shift_V": -0.16, "largest_force_left_eV_per_angstrom": 0.1, "dopants": {"Gd": {"effective_coordination_number": 5.51, "oxygen_bond_angstrom": 2.331, "share_of_its_oxygens_on_Si": 0.37, "share_of_its_oxygens_on_Hf": 0.74}, "Zr": {"effective_coordination_number": 5.57, "oxygen_bond_angstrom": 2.1, "share_of_its_oxygens_on_Si": 0.4, "share_of_its_oxygens_on_Hf": 0.6}}, "Si_O_Si_bridges": 42, "oxygens_on_one_Si": 12, "O_O_bonds": 0}, "structure_from_the_learned_potentials": {"cell_angstrom": [10.5, 10.5, 29.0], "elements": "O O O O O O O O O Si O O Si Si O Si Si Si O O O O O O O Si O O O O O Si O O O O O O O O O O Si Si Si O Si O O O Si O O O Si Si O O Si Si Si O Si O Si Si O O Si O Si Si O Hf O O O O O O O Hf Hf O O O Hf Hf O Hf O O O Hf Hf O Hf O O O Hf O O O O O O Hf O O O O Hf O O Hf O Hf Hf O O O O Hf O Hf O O O O O Hf O Hf Hf O Hf Hf O Hf O Hf O O Gd Gd Gd O O Zr O O O O O O O Gd O O Zr Zr O O O Zr", "tags": "1001000100101011101011011101100011011110001100100000001011101111101100002221211212211121211222111111121212112122211111221221121112222212212221221111111111111111111111", "positions_angstrom": [[0.137, 5.911, 14.412], [7.977, 2.748, 6.78], [0.426, 9.484, 7.363], [2.891, 0.649, 12.088], [2.584, 2.646, 5.653], [4.185, 0.449, 6.114], [9.515, 9.741, 5.176], [1.692, 5.739, 9.822], [2.039, 4.202, 7.679], [7.746, 1.691, 7.976], [10.289, 9.848, 12.265], [6.371, 1.012, 7.519], [3.256, 1.903, 8.928], [0.568, 9.525, 5.736], [5.963, 3.578, 13.503], [5.111, 4.427, 9.218], [1.039, 5.995, 11.269], [9.56, 9.828, 8.15], [6.49, 10.243, 10.197], [1.297, 8.131, 5.239], [8.362, 5.908, 10.2], [4.128, 0.682, 9.475], [8.597, 4.931, 5.539], [0.33, 7.461, 11.261], [7.535, 2.086, 9.536], [9.211, 6.675, 14.275], [0.085, 3.268, 6.151], [8.126, 3.774, 11.993], [5.207, 4.417, 10.866], [8.351, 9.051, 7.395], [9.152, 0.88, 7.98], [5.559, 10.349, 6.772], [1.836, 2.313, 15.001], [10.357, 4.911, 11.549], [2.138, 6.81, 7.415], [2.336, 2.44, 10.147], [9.69, 9.343, 9.687], [5.778, 1.942, 11.496], [2.006, 5.733, 12.528], [9.245, 4.48, 8.123], [2.243, 1.184, 7.805], [7.773, 6.522, 7.49], [8.759, 5.21, 11.637], [2.908, 9.586, 11.504], [9.147, 3.828, 6.614], [1.614, 5.299, 5.356], [5.187, 3.327, 12.076], [8.038, 7.598, 5.153], [1.598, 0.23, 5.403], [6.657, 4.666, 8.75], [1.607, 3.85, 6.161], [4.051, 5.562, 8.673], [10.165, 6.702, 6.519], [6.602, 9.758, 5.632], [7.024, 1.178, 10.789], [1.216, 6.734, 6.08], [8.217, 6.403, 15.516], [9.59, 8.257, 14.208], [5.038, 9.868, 9.553], [2.69, 1.112, 6.236], [5.996, 3.703, 15.192], [1.69, 9.524, 10.432], [0.21, 9.054, 10.928], [4.238, 9.032, 10.721], [2.475, 2.199, 11.733], [8.066, 5.465, 8.67], [4.413, 3.041, 8.637], [8.127, 0.902, 11.939], [8.619, 6.443, 6.117], [5.19, 9.317, 8.004], [2.451, 5.576, 8.427], [8.099, 9.102, 5.783], [5.552, 3.957, 22.029], [4.083, 7.458, 23.417], [2.787, 2.211, 23.792], [3.174, 4.113, 17.772], [5.229, 9.207, 23.842], [5.595, 5.229, 15.573], [10.394, 1.377, 17.189], [8.082, 3.959, 21.839], [3.909, 8.668, 19.164], [6.669, 5.707, 22.32], [1.418, 2.211, 22.317], [9.837, 3.371, 14.464], [6.64, 5.929, 20.271], [5.083, 2.573, 15.894], [1.42, 9.209, 22.315], [1.188, 4.048, 13.969], [10.48, 2.207, 23.843], [5.518, 7.364, 19.349], [8.726, 3.87, 18.18], [2.788, 9.212, 23.789], [2.786, 5.714, 23.791], [4.082, 0.458, 23.419], [3.723, 4.05, 19.703], [2.771, 2.203, 19.805], [10.493, 5.412, 18.601], [2.452, 0.098, 17.933], [3.845, 7.53, 15.434], [0.399, 4.341, 16.952], [8.621, 7.758, 19.69], [2.832, 7.459, 21.832], [1.601, 9.27, 20.162], [5.227, 5.707, 23.842], [9.025, 9.703, 19.178], [8.037, 5.71, 23.796], [7.274, 2.154, 20.223], [3.327, 0.257, 19.756], [0.302, 3.96, 22.03], [6.735, 8.95, 20.168], [0.303, 7.46, 22.029], [10.481, 9.209, 23.842], [9.333, 7.459, 23.422], [10.491, 7.45, 18.634], [7.321, 0.81, 17.376], [3.481, 9.012, 16.784], [6.992, 0.884, 14.182], [9.527, 2.987, 16.538], [4.081, 3.957, 23.42], [8.083, 0.459, 21.838], [1.437, 5.506, 20.023], [8.039, 2.211, 23.797], [8.084, 7.458, 21.838], [7.469, 4.103, 19.686], [5.553, 3.808, 19.167], [6.67, 2.21, 22.322], [3.946, 6.119, 19.886], [5.234, 6.523, 17.607], [2.517, 8.865, 12.883], [2.832, 0.46, 21.833], [5.554, 0.46, 22.03], [9.335, 0.458, 23.421], [0.304, 0.459, 22.026], [1.418, 5.711, 22.316], [2.296, 7.406, 19.597], [5.229, 2.208, 23.847], [6.67, 9.209, 22.319], [7.164, 0.38, 19.287], [5.556, 7.458, 22.029], [9.332, 3.958, 23.424], [8.038, 9.212, 23.795], [6.598, 7.316, 16.239], [2.83, 3.96, 21.836], [10.48, 5.71, 23.845], [0.301, 9.894, 17.829], [3.047, 2.058, 16.712], [1.235, 0.322, 14.002], [9.063, 5.682, 19.903], [2.585, 5.096, 15.008], [8.237, 2.467, 13.539], [1.127, 2.514, 12.522], [2.443, 7.102, 17.602], [3.616, 3.125, 12.432], [7.068, 8.972, 14.988], [5.155, 0.579, 19.203], [9.55, 0.772, 14.369], [4.036, 0.193, 15.776], [1.944, 7.293, 14.256], [7.568, 3.269, 15.433], [5.556, 9.029, 17.022], [3.671, 5.68, 16.554], [8.466, 9.872, 13.578], [1.568, 9.276, 15.723], [8.466, 6.259, 12.853], [7.494, 7.425, 18.106], [6.1, 0.25, 15.893]]}, "structure_after_r2SCAN": {"cell_angstrom": [10.5, 10.5, 29.0], "elements": "O O O O O O O O O Si O O Si Si O Si Si Si O O O O O O O Si O O O O O Si O O O O O O O O O O Si Si Si O Si O O O Si O O O Si Si O O Si Si Si O Si O Si Si O O Si O Si Si O Hf O O O O O O O Hf Hf O O O Hf Hf O Hf O O O Hf Hf O Hf O O O Hf O O O O O O Hf O O O O Hf O O Hf O Hf Hf O O O O Hf O Hf O O O O O Hf O Hf Hf O Hf Hf O Hf O Hf O O Gd Gd Gd O O Zr O O O O O O O Gd O O Zr Zr O O O Zr", "tags": "1001000100101011101011011101100011011110001100100000001011101111101100002221211212211121211222111111121212112122211111221221121112222212212221221111111111111111111111", "positions_angstrom": [[0.002, 5.924, 14.294], [7.977, 2.748, 6.78], [0.426, 9.484, 7.363], [2.843, 0.694, 11.969], [2.584, 2.646, 5.653], [4.185, 0.449, 6.114], [9.515, 9.741, 5.176], [1.634, 5.742, 9.783], [2.039, 4.202, 7.679], [7.746, 1.691, 7.976], [10.283, 9.889, 12.221], [6.371, 1.012, 7.519], [3.279, 1.93, 8.886], [0.568, 9.525, 5.736], [5.943, 3.636, 13.44], [5.112, 4.422, 9.182], [0.98, 6.003, 11.221], [9.56, 9.828, 8.15], [6.488, 10.271, 10.174], [1.297, 8.131, 5.239], [8.355, 5.98, 10.164], [4.136, 0.707, 9.451], [8.597, 4.931, 5.539], [0.297, 7.478, 11.256], [7.522, 2.125, 9.515], [9.092, 6.712, 14.185], [0.085, 3.268, 6.151], [8.027, 3.808, 11.862], [5.162, 4.417, 10.823], [8.351, 9.051, 7.395], [9.152, 0.88, 7.98], [5.559, 10.349, 6.772], [1.719, 2.432, 14.902], [10.29, 4.934, 11.535], [2.138, 6.81, 7.415], [2.374, 2.531, 10.078], [9.65, 9.329, 9.678], [5.767, 1.956, 11.472], [1.959, 5.727, 12.457], [9.245, 4.48, 8.123], [2.243, 1.184, 7.805], [7.773, 6.522, 7.49], [8.69, 5.242, 11.586], [2.882, 9.621, 11.427], [9.147, 3.828, 6.614], [1.614, 5.299, 5.356], [5.158, 3.342, 12.034], [8.038, 7.598, 5.153], [1.598, 0.23, 5.403], [6.657, 4.666, 8.75], [1.607, 3.85, 6.161], [4.051, 5.562, 8.673], [10.165, 6.702, 6.519], [6.602, 9.758, 5.632], [7.014, 1.207, 10.755], [1.216, 6.734, 6.08], [8.084, 6.468, 15.416], [9.521, 8.279, 14.11], [5.039, 9.887, 9.538], [2.69, 1.112, 6.236], [5.954, 3.741, 15.124], [1.666, 9.513, 10.355], [0.192, 9.07, 10.899], [4.228, 9.05, 10.688], [2.449, 2.256, 11.66], [8.066, 5.465, 8.67], [4.445, 3.043, 8.556], [8.15, 0.946, 11.869], [8.619, 6.443, 6.117], [5.19, 9.317, 8.004], [2.451, 5.576, 8.427], [8.099, 9.102, 5.783], [5.409, 4.071, 21.751], [3.939, 7.571, 23.138], [2.644, 2.324, 23.513], [3.063, 4.268, 17.603], [5.086, 9.321, 23.564], [5.506, 5.252, 15.487], [10.413, 1.492, 17.115], [7.938, 4.072, 21.561], [3.815, 8.773, 19.03], [6.526, 5.821, 22.042], [1.275, 2.324, 22.038], [9.754, 3.414, 14.313], [6.525, 6.029, 20.018], [5.049, 2.584, 15.801], [1.276, 9.323, 22.036], [1.098, 4.126, 13.844], [10.337, 2.321, 23.565], [5.408, 7.486, 19.156], [8.668, 3.933, 17.978], [2.644, 9.326, 23.511], [2.642, 5.827, 23.512], [3.939, 0.571, 23.141], [3.666, 4.17, 19.48], [2.773, 2.293, 19.479], [10.358, 5.501, 18.362], [2.413, 0.157, 17.735], [3.784, 7.621, 15.238], [0.32, 4.413, 16.75], [8.506, 7.845, 19.45], [2.689, 7.573, 21.554], [1.456, 9.361, 19.897], [5.084, 5.82, 23.564], [8.906, 9.79, 18.999], [7.893, 5.824, 23.517], [7.131, 2.277, 19.97], [3.289, 0.336, 19.524], [0.159, 4.074, 21.752], [6.606, 9.07, 19.935], [0.16, 7.573, 21.751], [10.337, 9.323, 23.564], [9.19, 7.572, 23.144], [10.337, 7.523, 18.379], [7.299, 0.891, 17.17], [3.406, 9.116, 16.557], [6.928, 0.961, 14.045], [9.488, 3.024, 16.376], [3.938, 4.07, 23.142], [7.939, 0.573, 21.559], [1.289, 5.648, 19.793], [7.895, 2.324, 23.518], [7.94, 7.572, 21.559], [7.37, 4.21, 19.427], [5.469, 3.947, 18.872], [6.526, 2.323, 22.044], [3.829, 6.217, 19.672], [5.099, 6.726, 17.406], [2.487, 8.926, 12.809], [2.689, 0.573, 21.555], [5.411, 0.573, 21.752], [9.192, 0.571, 23.142], [0.16, 0.573, 21.748], [1.274, 5.824, 22.038], [2.196, 7.501, 19.363], [5.086, 2.322, 23.568], [6.527, 9.322, 22.041], [7.092, 0.483, 19.068], [5.413, 7.572, 21.75], [9.189, 4.072, 23.145], [7.895, 9.325, 23.516], [6.48, 7.459, 16.057], [2.686, 4.073, 21.557], [10.336, 5.823, 23.566], [0.229, 9.945, 17.66], [2.917, 2.169, 16.638], [1.232, 0.411, 13.917], [8.927, 5.781, 19.659], [2.463, 5.19, 14.887], [8.164, 2.534, 13.431], [1.086, 2.579, 12.411], [2.348, 7.251, 17.387], [3.599, 3.124, 12.414], [6.979, 9.064, 14.836], [5.088, 0.67, 18.908], [9.499, 0.823, 14.337], [3.88, 0.28, 15.523], [1.77, 7.382, 14.162], [7.522, 3.325, 15.356], [5.446, 9.182, 16.83], [3.603, 5.788, 16.361], [8.431, 9.938, 13.508], [1.465, 9.336, 15.584], [8.342, 6.288, 12.779], [7.36, 7.569, 17.895], [5.974, 0.396, 15.731]]}, "run_times": ["melt and quench of 2 cells with the learned potential PET-MAD, 64 runs (166 atoms): 2,068 to 4,930 s each on 4 vCPUs (AMD EPYC, Intel Xeon).", "r²SCAN relaxation in VASP, 128 runs (166 atoms): 1,004 to 11,550 s each on 16 vCPUs (AMD EPYC, Intel Xeon).", "HSE06 single point in VASP, 4 runs (166 atoms): 1,607 to 2,056 s each on 16 vCPUs (AMD EPYC, Intel Xeon)."]}